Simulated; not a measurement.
{"material": "amorphous Zn₅₉Si₂₁W₂₀ oxide", "nominal_atomic_percent": {"O": 61.69, "Si": 8.05, "W": 7.66, "Zn": 22.61}, "how_its_cells_were_made": "The learned potential PET-MAD-S 1.6 cooled 6 melts of about 101 atoms (starting temperature 2500 to 4100 K) at 56 to 89 K/ps, with its pressure corrected to DFT's, to 45% of their starting temperature, and then to 300 K in a few ps. VASP, in r²SCAN+rVV10 without spin, then relaxed each glass's atoms and volume at 0 K. Springs kept the hot anions from pairing. So fast a quench leaves more disorder than a real glass has, and the composition may really crystallise or unmix.", "cells": 6, "density": {"method": "The volume that VASP's r²SCAN+rVV10 gave after the learned potential's quench.", "known_error": "It was 4% from the measured density (root mean square) in 45 oxide glasses and dense films.", "g_per_cm3": 5.2}, "thermal_conductivity": {"method": "Calculated by the harmonic theory of Allen and Feldman, in r²SCAN+rVV10 without spin, by our plane-wave PAW DFT code. That relaxed each cell's atoms again at its volume, to 0.003 eV/Å, and found its force constants by perturbation theory, at 500 eV and Γ. They were interpolated to 4×4×4 wavevectors, with the long-ranged forces of the Born charges. A mode's diffusivity sums its couplings to the others by the heat flux, and we gave that sum's delta function a Gaussian's standard deviation of 1 to 1.1 meV, which is four spacings of the lower half of the modes. The modes have Bose–Einstein statistics, and the structure is frozen at every temperature. Anharmonicity, the long free paths of sound waves, any electrons' heat and a film's interfaces are left out.", "known_error": "It usually reads low, and it failed its check on films. For about 55 bulk oxide glasses at room temperature, it gave a median 0.8 of the measured value, and 0.65 to 1.1 for eight in ten. About a quarter of those were measured as diffusivities, which we multiplied by our own heat capacities. For 19 oxide and nitride films the median was 0.8 too, but that range was 0.5 to 1.6, and it predicted the changes between one laboratory's films no better than assuming none. In–Zn and In–Ga–Zn oxides read 0.45 to 0.75, and no oxide of Hf or Zr could be checked. Other temperatures are nearly unchecked, and the cold values can be much lower still, as Si₃N₄'s was at 100 K.", "numerical_tests": "In tests on three to fourteen oxide cells each, other k-points, a higher cutoff or HSE06 moved the value at 300 K by under 2%. Twice the atoms moved Al₂O₃'s by 2%, and SiO₂'s by −1 ± 8%. VASP's force constants, with our own sum, agreed within 3% in two cells.", "cautions": ["Some of these results are doubtful; see the notes after them."], "at_300_k_w_per_m_k": 0.587, "its_standard_error_over_the_cells": 0.02, "by_cell_at_300_k_w_per_m_k": {"1": 0.639, "2": 0.535, "3": 0.607, "4": 0.616, "5": 0.585, "6": 0.538}, "thermal_diffusivity_at_300_k_mm2_per_s": 0.255, "by_temperature_w_per_m_k": {"100 K": 0.362, "150 K": 0.457, "200 K": 0.516, "250 K": 0.557, "300 K": 0.587, "400 K": 0.626, "500 K": 0.649, "600 K": 0.664}, "notes_on_the_results": {"cautions": ["In cell 1, some interpolated modes away from Γ are imaginary, and are left out."]}}, "minimum_thermal_conductivity": {"method": "Cahill and Pohl's formula, for comparison, with the speeds of sound from Voigt's averages of VASP's r²SCAN+rVV10 elastic constants. For those a learned potential proposed how the ions follow a strain.", "known_error": "For about 75 oxides and nitrides, the value at 300 K was a median 1.0 times the measured one, and 0.7 to 1.6 for eight in ten. Such cells' Young's moduli average about a fifth under the measured ones, so the speeds are probably a tenth low.", "longitudinal_and_transverse_speeds_km_per_s": [4.18, 2.29], "at_300_k_w_per_m_k": 0.81, "at_high_temperature_w_per_m_k": 0.88}, "thermodynamics": {"method": "Our harmonic sums over the same r²SCAN+rVV10 modes of our DFT code, at constant volume.", "known_error": "They weren't checked against measurements. They leave out anharmonicity, expansion, the glass transition and the configurational entropy.", "heat_capacity_j_per_g_k": {"100 K": 0.207, "150 K": 0.291, "200 K": 0.355, "250 K": 0.404, "300 K": 0.442, "400 K": 0.495, "500 K": 0.528, "600 K": 0.549}, "vibrational_entropy_at_300_k_j_per_k_and_mole_of_atoms": 21.0, "zero_point_energy_mev_per_atom": 74.3}, "vibrations": {"method": "Our sums over the same harmonic r²SCAN+rVV10 modes and Allen–Feldman diffusivities of our DFT code, with the cells pooled. A participation ratio is 1 where all atoms share a mode's energy equally.", "known_error": "They weren't checked against measurements. In four cells of various glasses, VASP's wavenumbers agreed within about 5 cm⁻¹ (root mean square). So small a cell describes the lowest band poorly, and overstates a localised mode's participation ratio.", "columns": ["per cent of the modes", "their mean diffusivity in mm²/s", "per cent of the conductivity at 300 K", "their mean participation ratio at Γ", "per cent of the infrared intensity at Γ, by the Born charges of every cell"], "by_wavenumber_per_cm": {"0 to 100": [12.5, 0.431, 28.9, 0.26, 0.9], "100 to 200": [19.7, 0.329, 33.7, 0.36, 4.7], "200 to 300": [14.5, 0.234, 16.4, 0.37, 6.3], "300 to 400": [12.7, 0.174, 9.6, 0.3, 8.7], "400 to 500": [10.1, 0.126, 4.8, 0.21, 8.4], "500 to 600": [7.4, 0.106, 2.5, 0.15, 9.0], "600 to 700": [4.0, 0.088, 0.9, 0.08, 9.1], "700 to 800": [4.1, 0.104, 0.9, 0.09, 13.8], "800 to 900": [5.1, 0.133, 1.1, 0.1, 15.5], "900 to 1000": [6.3, 0.129, 1.0, 0.12, 14.2], "1000 to 1100": [3.0, 0.123, 0.3, 0.08, 8.0], "1100 to 1200": [0.5, 0.093, 0.0, 0.02, 1.5]}}, "dielectric_response": {"method": "Perturbation theory in r²SCAN+rVV10 by our DFT code, on a shifted 2×2×2 mesh, with the ions' part from the harmonic modes at Γ. One soft mode can dominate that part in a cell, so these are medians over every cell.", "known_error": "These weren't themselves checked against measurements. In 356 oxide cells both constants were a median 2% above those of a method in VASP, whose static constant erred by about 25% against measured oxides. That one was 1.6 to 1.8 times too high for five of nine films with much La or Zr, and only 0.4 to 0.6 of the four highest measured constants, those of Nb₂O₅, SrTa₂O₆, LaLuO₃ and a bismuth borate.", "electronic_dielectric_constant": 3.42, "static_dielectric_constant": 10.4, "mean_born_charges_e": {"O": -1.86, "Si": 3.33, "W": 4.84, "Zn": 2.23}}, "run_times": ["r²SCAN+rVV10 relaxation, perturbation theory with a field and Allen–Feldman sums in our DFT code, 6 runs (96 to 102 atoms): 447 to 563 s each on 16 vCPUs (AMD EPYC)."]}